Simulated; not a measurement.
{"property": "migration barrier of a dopant or an impurity", "host": "GaN", "host_structure": "wurtzite", "guest": "Ge", "defect": "interstitial Ge", "charge": 4, "unpaired_electrons": 0, "choice_of_charge": "A rough first look in r²SCAN tried the charges +4, +2 and 0. This one was taken as the lowest of those over part of the gap. It needn't be the stable one at a given Fermi level.", "definition": "The highest point of the lowest path that was found on which the guest can travel without end in at least one direction, counted from the defect's lowest form (a form is a relaxed local minimum), at a fixed charge and spin. As for diffusion in equilibrium, the path needn't pass through that form, though a guest that starts there has to get out of it first. The guest may take a host atom's site while that atom stays beside it (within 3.3 Å for the lowest form, unless the path has a lower one, and about 4.7 Å on the way, or 0.3 Å more in the larger cell). It leaves out the energy to form the defect, and any trapping at others.", "method": "Plane-wave PAW DFT in our DFT code, on the host's r²SCAN lattice, with the supercell fixed and all atoms free. Forms were relaxed from many starts and joined by climbing-image elastic bands, in r²SCAN at 420 eV, in 96 sites with one mean-value k-point. The search then went on from its low forms and hops in 300 sites with one mean-value k-point. In all it took 194 relaxations and 147 bands in r²SCAN. r²SCAN's barrier is from single points on the deciding structures, at 520 eV with 2×2×2 k-points. HSE06's adds to each of those the change from r²SCAN to HSE06 in the 96-site cell, where both relaxed the forms and the bands. HSE06 had no search of its own. The barrier has no spin polarisation. Single points at 420 eV, with the searches' k-points, then tested the lowest form and the highest saddle against r²SCAN's triplet and, if that lay under 2.5 eV above, against a start with opposite spins. Warnings about magnetism can come from those. A charged cell has a uniform background, and no correction, which would nearly cancel in a barrier. There is no zero-point, thermal, spin–orbit or added dispersion term.", "known_errors": "Against measured barriers of interstitials, r²SCAN missed 13 in covalent semiconductors, mostly silicon, by 0.11 eV on average (at worst 0.75 too low); 5 of H, Li and He in TiO₂, SnO₂ and In₂O₃ by 0.42 eV on average (at worst 1.15 too low); and 10 loosely measured ones, most in nitrides, by 0.43 eV on average (at worst 1.15 too low). HSE06 did about as well. None was of a halogen or in HfO₂, ZrO₂ or Al₂O₃, and a measured barrier can include trapping or be along a harder direction. The search can miss a lower form or path. A second one, with other random starts and twice the effort, moved 3 of 97 barriers by over 0.1 eV. VASP, on the same structures, came within 0.02 eV of 18 r²SCAN barriers of closed-shell defects in hosts with a gap, on average, and 0.11 at worst.", "doubts": ["Some of these results are doubtful; see the notes after them."], "migration_barrier_eV": {"r2SCAN": 1.8, "HSE06": 1.86}, "r2SCAN_barrier_is_for_travel": "within the (0 0 1) plane", "directions": {"about": "These are r²SCAN's as relaxed, and those by extent count from form A. Directions and planes are in the conventional cell, and stand for their equivalents, which together may span more dimensions than one path does. All but the lowest had a lighter search, and so are upper bounds.", "r2SCAN_barriers_by_extent_of_travel_eV": {"within the (0 0 1) plane": 1.8, "in all three dimensions": 1.95}, "if_it_never_rests_on_a_host_site": {"r2SCAN_barrier_eV": 1.24, "from_a_form_whose_r2SCAN_energy_is_eV": 0.72, "which_is": "Ge 1.0 Å from a site of Ga, with a displaced Ga atom 2.6 Å from it. Nearest to the guest are 4 N at 1.80 to 1.98 Å."}}, "path": {"about": "Structures and energies here are r²SCAN's as relaxed, before the final single points, and energies count from form A. A letter stands for all of a form's copies by symmetry, and a hop may be taken either way. Up to five of the lowest forms are listed, with those on the path. Other atoms than those named may lie well off their sites.", "forms": {"A": {"r2SCAN_energy_eV": 0.0, "is": "Ge on a site of Ga, with a displaced Ga atom 3.0 Å from it. Nearest to the guest are 4 N at 1.86 to 1.91 Å."}, "B": {"r2SCAN_energy_eV": 0.02, "is": "Ge on a site of Ga, with a displaced Ga atom 2.7 Å from it. Nearest to the guest are 4 N at 1.84 to 1.93 Å."}, "C": {"r2SCAN_energy_eV": 0.15, "is": "Ge on a site of Ga, with a displaced Ga atom 2.6 Å from it. Nearest to the guest are 4 N at 1.84 to 1.94 Å."}, "D": {"r2SCAN_energy_eV": 0.37, "is": "Ge on a site of Ga, with a displaced Ga atom 2.5 Å from it. Nearest to the guest are 4 N at 1.81 to 1.98 Å."}, "E": {"r2SCAN_energy_eV": 0.37, "is": "Ge on a site of Ga, with a displaced Ga atom 2.6 Å from it. Nearest to the guest are 4 N at 1.82 to 1.92 Å."}, "F": {"r2SCAN_energy_eV": 1.36, "is": "Ge between the sites. Nearest to the guest are 1 N at 1.81 Å and 4 N at 2.06 to 2.15 Å."}}, "hops": [{"hop": 1, "between": ["B", "A"], "largest_moves": "Ga by 0.9 Å, Ga by 0.9 Å and Ga by 0.8 Å", "r2SCAN_energies_along_it_eV": [0.02, 0.16, 0.17, 0.09, 0.0]}, {"hop": 2, "between": ["F", "B"], "largest_moves": "Ga by 1.9 Å and Ge by 1.6 Å", "r2SCAN_energies_along_it_eV": [1.36, 1.4, 1.59, 1.8, 1.43, 0.46, 0.02], "is_the_highest": true}, {"hop": 3, "between": ["F", "F"], "largest_moves": "Ga by 0.8 Å, Ga by 0.8 Å and Ge by 0.7 Å", "r2SCAN_energies_along_it_eV": [1.36, 1.5, 1.51, 1.44, 1.37]}], "a_sequence_of_hops_that_repeats": [1, 2, 3, 2, 1], "at_the_highest_saddle": "Nearest to the guest are 3 N at 1.75 to 1.87 Å."}, "r2SCAN_as_relaxed_by_sites_in_the_supercell_eV": {"96": 1.83, "300": 1.8, "96, for the larger cell's form and saddle": 1.83}, "structures": {"about": "The cells are the host's r²SCAN ones. The atoms are those within 4.5 Å of the guest, in Å from it, as r²SCAN relaxed them. The saddle needn't lie beside the lowest form.", "space_group": "P6_3mc (186)", "conventional_cell_ang": [[3.183, 0.0, 0.0], [-1.591, 2.757, 0.0], [0.0, 0.0, 5.183]], "supercell_ang": [[0.0, 0.0, 15.55], [15.915, 0.0, 0.0], [-7.957, 13.783, 0.0]], "lowest_form": ["Ge 0.00 0.00 0.00", "N 1.51 0.87 -0.65", "N -0.03 -0.02 1.87", "N -0.13 -1.76 -0.71", "N -1.59 0.77 -0.71", "Ga -2.09 -1.21 -1.78", "Ga 1.60 0.92 2.57", "Ga 1.57 2.77 -0.02", "Ga 3.18 -0.03 -0.02", "Ga -0.01 -1.87 2.61", "Ga -1.63 0.93 2.61", "Ga 1.60 -2.80 -0.02", "Ga -1.63 2.79 -0.02", "Ga 1.61 0.93 -2.65", "N 0.01 0.01 -3.29", "Ga 0.16 -1.84 -2.74", "Ga -1.51 1.06 -2.74", "Ga -1.63 -2.90 0.18", "Ga -3.32 0.04 0.18", "N -3.17 -1.83 -0.43", "N 1.56 2.74 1.92", "N 3.15 -0.02 1.92", "N -1.62 2.72 1.91", "N 1.55 -2.76 1.91", "N -0.04 3.64 -0.68", "N 3.14 -1.85 -0.68", "N -1.61 -2.79 2.05", "N -3.22 0.00 2.05", "Ga -0.02 3.67 2.56", "Ga 3.17 -1.86 2.56", "N -1.62 -2.68 -3.21", "N -3.13 -0.06 -3.21"], "highest_saddle": ["Ge 0.00 0.00 0.00", "N 0.10 0.73 1.59", "N -1.37 -0.12 -1.22", "N 1.58 -0.12 -1.00", "Ga 0.62 1.10 -2.04", "Ga -1.50 -2.14 -0.66", "Ga -1.61 -0.16 2.16", "N -1.40 -1.91 1.29", "Ga 1.85 -0.17 2.11", "Ga 1.77 -2.12 -0.63", "N 1.72 -1.96 1.32", "N 0.17 2.79 -1.46", "N 0.14 -2.92 -1.30", "Ga -3.08 0.82 -0.61", "Ga 0.14 2.70 1.98", "N -3.05 0.79 1.33", "Ga 3.36 0.81 -0.55", "Ga 0.15 -2.91 1.99", "Ga -1.51 -0.17 -3.34", "N 3.33 0.80 1.37", "Ga -1.47 3.57 -0.67", "N 0.15 0.83 -3.86", "N -1.44 3.53 1.28", "Ga 1.76 3.62 -0.65", "N 1.73 3.54 1.29", "N -3.03 2.62 -1.30", "N -1.48 -0.14 4.03", "N 1.75 -0.14 4.00", "Ga 0.14 -2.92 -3.26", "N 3.29 2.60 -1.30", "Ga 1.83 -0.21 -4.01", "N -3.08 -2.90 -1.31", "Ga -3.05 2.65 1.96"]}, "notes_on_the_results": {"doubts": ["In r²SCAN a form with the displaced host atom further from the guest, or the host further rearranged, lies up to 0.5 eV below the lowest compact form. It isn't the zero here, so the barrier may be too low by that much, or the defect may break up before it travels."]}, "warnings_in_any_run_including_those_set_aside": {"cutoff_below_recommended": "The cutoff of 420 eV is below the recommended 500 eV.", "neb_end_point": "The last end point is at least 0.075 eV higher than another geometry on the same side of the energy maximum, so the barrier from this end point is underestimated.", "lost_moment": "An atom or the cell lost its initial magnetic moment."}, "run_times": ["a first look at one charge, with several r²SCAN relaxations side by side, in our DFT code (97 atoms): 218 s on 16 vCPUs (AMD EPYC).", "a stretch of the search, which is many r²SCAN relaxations and elastic bands, in our DFT code, 8 runs (97 to 301 atoms): 963 to 8,448 s each on 16 vCPUs (AMD EPYC).", "r²SCAN single point, in our DFT code, 2 runs (97 atoms): 20 to 25 s each on 16 vCPUs (AMD EPYC).", "r²SCAN single point, at the higher cutoff and on the finer mesh, in our DFT code, 5 runs (301 atoms): 473 to 633 s each on 16 vCPUs (AMD EPYC).", "relaxations in r²SCAN and then in HSE06, in our DFT code, 3 runs (97 atoms): 92 to 105 s each on 16 vCPUs (AMD EPYC).", "elastic bands in r²SCAN and then in HSE06, with their ends' relaxations, in our DFT code, 2 runs (97 atoms): 396 to 425 s each on 16 vCPUs (AMD EPYC).", "HSE06 single point, in our DFT code (97 atoms): 81 s on 16 vCPUs (AMD EPYC).", "r²SCAN single points that test a closed shell against spin-polarised states, in our DFT code (301 atoms): 758 s on 16 vCPUs (AMD EPYC).", "r²SCAN and HSE06 single points that test a closed shell against spin-polarised states, in our DFT code, 2 runs (97 atoms): 226 to 263 s each on 16 vCPUs (AMD EPYC)."]}